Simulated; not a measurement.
{"formula": "C15H15N3O2S", "space_group": "P-1", "property": "effective masses", "method": {"name": "r²SCAN+rVV10 without spin–orbit coupling or phonons, as the bare bands' conductivity masses, averaged over each edge's carriers at 300 K", "program": "The DFT code and BoltzTraP2 26.3.1"}, "notes": ["A carrier's mass is the harmonic mean over directions.", "The distance to the next band is the least at one k-point, among the states within 0.1 eV of the edge.", "Values are capped at 50 mₑ. A heavier mass is only rough, and the interpolation's noise can make it far too light.", "Coordinates of k are in the reciprocal axes of the conventional cell.", "The remaining notes are on the crystal's structure and ground state.", "In a crystal of molecules, the gap in r²SCAN+rVV10 was typically 35 to 45% narrower than by G₀W₀ in our tests."], "caution": "The crystal's structure or ground state is in some doubt; see the notes after the results.", "structure": {"cell": {"a": 4.762, "b": 10.806, "c": 13.865, "alpha": 75.31, "beta": 83.84, "gamma": 91.1}, "sites": [["C", "2i", 0.0484, 0.3479, 0.2833], ["C", "2i", 0.0181, 0.8333, 0.3502], ["C", "2i", 0.0751, 0.7051, 0.3606], ["C", "2i", 0.0332, 0.3162, 0.0915], ["C", "2i", 0.1122, 0.0798, 0.8212], ["C", "2i", 0.136, 0.5951, 0.878], ["C", "2i", 0.1294, 0.5802, 0.7808], ["C", "2i", 0.1273, 0.9012, 0.412], ["C", "2i", 0.2513, 0.6465, 0.4309], ["C", "2i", 0.2192, 0.2605, 0.2515], ["C", "2i", 0.2134, 0.2418, 0.1539], ["C", "2i", 0.3004, 0.8413, 0.4827], ["C", "2i", 0.3656, 0.7142, 0.4916], ["C", "2i", 0.3888, 0.1536, 0.117], ["C", "2i", 0.4433, 0.4095, 0.8096], ["H", "2i", 0.0544, 0.3615, 0.3578], ["H", "2i", 0.0249, 0.3016, 0.0172], ["H", "2i", 0.0194, 0.3482, 0.6851], ["H", "2i", 0.0801, 1.0009, 0.4035], ["H", "2i", 0.2973, 0.5468, 0.4386], ["H", "2i", 0.2342, 0.9676, 0.9507], ["H", "2i", 0.2722, 0.5398, 0.9285], ["H", "2i", 0.3068, 0.0479, 0.6952], ["H", "2i", 0.3012, 0.3514, 0.8725], ["H", "2i", 0.3919, 0.5405, 0.1637], ["H", "2i", 0.3787, 0.1498, 0.0393], ["H", "2i", 0.4603, 0.6524, 0.2339], ["H", "2i", 0.3863, 0.8932, 0.5311], ["H", "2i", 0.4995, 0.6685, 0.5474], ["H", "2i", 0.505, 0.1426, 0.2775], ["O", "2i", 0.287, 0.4976, 0.7429], ["O", "2i", 0.3931, 0.1955, 0.3145], ["N", "2i", 0.1588, 0.1018, 0.7205], ["N", "2i", 0.2723, 0.9911, 0.8736], ["N", "2i", 0.4423, 0.9179, 0.8279], ["S", "2i", 0.1255, 0.8458, 0.1167]], "relaxed_in": "r²SCAN+rVV10", "starting_structure": "a measured one from the Crystallography Open Database"}, "values": {"electron_mass_mₑ": 5.6, "electron_masses_by_direction_mₑ": {"at 30° from a": 2.4, "at 7° from [110]": 8.5, "normal to the ab plane": "over 50"}, "electron_density_of_states_mass_mₑ": 7.4, "effective_density_of_conduction_states_at_300_K_per_cm3": 5e+20, "conduction_bottom_at": "zone-boundary point k = (0.5, −0.5, 0)", "distance_to_the_next_conduction_band_eV": 0.0, "hole_mass_mₑ": 3.3, "hole_masses_by_direction_mₑ": {"at 30° from [1−10]": 1.3, "at 13° from [110]": 7.0, "normal to the ab plane": "over 50"}, "hole_density_of_states_mass_mₑ": 3.8, "effective_density_of_valence_states_at_300_K_per_cm3": 1.8e+20, "valence_top_at": "zone-boundary point k = (0.5, 0.5, 0.5)", "distance_to_the_next_valence_band_eV": 0.06}, "ground_state": {"method": "r²SCAN+rVV10", "program": "dft", "energy_above_hull_meV_per_atom": 234, "magnetic_order": "none"}, "notes_on_the_results": {"notes": ["The conduction band comes within 0.02 eV of its bottom at the zone-boundary point k = (0.5, 0.5, 0.5) too.", "Electrons, whose edge lies at the zone-boundary point k = (0.5, −0.5, 0): 2.42 mₑ at 30° from a, 8.49 at 7° from [110] and 290 normal to the ab plane, with a harmonic mean of 5.62. Their band comes within 0.02 eV of that edge at the zone-boundary point k = (0.5, 0.5, 0.5), where the gap counts as direct. Their density-of-states mass, with all bands and valleys, is 7.37 mₑ. Two bands meet at the edge, to within 5 meV.", "Holes, whose edge lies at the zone-boundary point k = (0.5, 0.5, 0.5): 1.30 mₑ at 30° from [1−10], 7.04 at 13° from [110] and 83 normal to the ab plane, with a harmonic mean of 3.25. Their density-of-states mass, with all bands and valleys, is 3.76 mₑ. At the edge's own wavevector, the next band lies 0.09 eV lower. Among the states within 0.1 eV of the edge, that vertical distance falls to about 0.06 eV.", "The remaining notes are on the crystal's structure and ground state.", "The crystal's relaxation moved far from the starting structure.", "Its volume ends 7% smaller than in the measured structure from which it began. The calculation leaves out thermal and zero-point expansion."], "on_the_method": {"known_error": "We have no test on crystals of molecules or on bands as narrow as its electrons' and holes', whose masses depend strongly on the functional, and whose real carriers often hop as small polarons."}}, "run_times": {"this_property": ["r²SCAN+rVV10 single point with band energies, 6 runs (72 atoms, 16 k-points): from 17 s (bands at 1 k-point) to 2.4 min (bands at 320 k-points) on 16 vCPUs (Intel Xeon), summing to 7.5 min.", "BoltzTraP2, band interpolation and Boltzmann transport (72 atoms, 5 bands, 509 irreducible k-points): 4 s on 4 vCPUs (AMD EPYC).", "Together these used 2.0 vCPU-hours."]}}